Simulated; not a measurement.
{"formula": "Y2Cr2C3", "space_group": "C2/m", "property": "surface energy and work function", "of": {"face": "(2 0 -1)", "terminations": ["C, with Cr at 0.32 Å beneath it as cut", "Y, with C at 0.45 Å beneath it as cut"]}, "method": {"name": "r²SCAN on a slab", "program": "dft", "known_error": "In our r²SCAN tests on four faces of Fe and Ni, work functions were 0.25 to 1.0 eV too low, and Fe's mean surface energy matched measurement; other magnets' are untested."}, "notes": ["Those differ slightly, which adds to the error of any difference between the runs, and can by itself fail a check.", "The slab was started in the crystal's magnetic order, and no other was tried at the face.", "The surface stress is rough: in our test on one face of a metal, it went from 0.8 to 1.9 N/m with the mesh and the thickness.", "The moments are sizes, for each element's outermost atoms, however deep those lie. Each is within a sphere whose radius is about 0.4 of its atom's shortest bond, so a change in that bond at the face changes the value by that alone.", "The cut breaks 22.7 Y–Cr (3.00 to 3.15 Å), 13.6 Y–C (2.47 to 2.69 Å), 4.5 Cr–C (1.88 Å) and 4.5 Y–Y (3.37 Å) bonds per nm², for the two new faces together.", "The slab's two sides differ, so its energy and stress are their means, and any pair of numbers is in the order of the terminations.", "The slab is bare and stoichiometric. A learned potential (PET-OMat) chose its cut and starting positions, from which r²SCAN relaxed it, with its middle held. A reconstruction may have been missed, and no other thickness was tried.", "The remaining notes are on the crystal's structure and ground state.", "r²SCAN can give a metal moments that are too large, or that the real one lacks, and can choose the wrong order."], "structure": {"cell": {"a": 10.409, "b": 3.398, "c": 5.547, "beta": 105.75}, "sites": [["Y", "4i", 0.3943, 0, 0.6824], ["Cr", "4i", 0.1562, 0, 0.8906], ["C", "2a", 0, 0, 0], ["C", "4i", 0.2874, 0, 0.2276]], "relaxed_in": "r²SCAN", "starting_structure": "a calculated one from the Materials Project", "slab": {"atoms": 42, "thickness_A": 12.8, "surface_cell": {"a": 3.4, "b": 12.99, "gamma": 90.0}}}, "values": {"mean_surface_energy_J_per_m2": 1.89, "work_function_eV": [4.37, 3.21], "mean_tensile_surface_stress_averaged_over_directions_N_per_m": -0.7, "outer_atoms_move_out_from_slab_middle_A": [{"C": -0.45}, {"Y": -0.03}], "moment_within_spheres_of_topmost_atoms_μB": [{"Cr": 2.43}, {"Cr": 0.57}], "their_moment_within_spheres_in_the_crystal_μB": [{"Cr": 0.78}, {"Cr": 0.78}]}, "ground_state": {"method": "r²SCAN", "program": "dft", "energy_above_hull_meV_per_atom": 0, "magnetic_order": "antiferromagnetic"}, "run_times": {"this_property": ["The learned potential PET-OMat, first guess at the structure, which DFT may not use (14 atoms): 12 s on 4 vCPUs (AMD EPYC).", "The learned potential PET-OMat, screening and relaxations of candidate slabs, 3 runs (at most 96 atoms): from 42 s to 3.6 min (both of those: 1 face) on 16 vCPUs (Intel Xeon), summing to 7.0 min.", "r²SCAN relaxation in a fixed cell, 4 runs (spin-polarised, cell with vacuum): from 44 s (28 atoms, 44 k-points, 6 steps) to 3.6 min (28 atoms, 77 k-points, 8 steps) on 16 vCPUs (AMD EPYC), summing to 9.9 min.", "r²SCAN single point, 7 runs (spin-polarised): from 44 s (14 atoms, 1,280 k-points) to 5.5 min (42 atoms, 80 k-points, cell with vacuum) on 16 vCPUs (AMD EPYC), summing to 13 min.", "r²SCAN single point (56 atoms, 81 k-points, spin-polarised, cell with vacuum): 11 min on 16 vCPUs (AMD EPYC).", "Together these used 11 vCPU-hours.", "These runs were for 4 cuts of its faces together."]}}